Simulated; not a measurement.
{"formula": "Tm2Co12P7", "space_group": "P-6", "property": "electric field gradients and quadrupole couplings", "method": {"name": "r²SCAN", "program": "our DFT code", "known_error": "In our tests on 74 crystals, none a known magnet or with a U, 83 quadrupole couplings lay typically 10% from the measured ones, but small ones can be far off, and in four salts with nearly degenerate d orbitals Fe's Mössbauer splittings were mostly 1.6 to 3 times too large."}, "notes": ["The gradients are for atoms at rest. Vzz is the tensor's principal value of largest size. A coupling is the size of eQVzz/h, for the isotope's tabulated quadrupole moment Q (Stone, IAEA, INDC(NDS)-0833, 2021). A site's number counts its element's sites in the structure's order.", "The gradients are those of the magnetic state, whose order, uneven filling of the orbitals or slight distortion can give a site a gradient or an asymmetry that the structure's symmetry forbids. Where it makes a site's atoms differ, the largest is given. An NQR line leaves out the hyperfine field of that order, which would split it.", "In our tests on five metals of lanthanides with 4f in the core, each relaxed in both codes, our DFT code's and VASP's gradients at atoms other than the lanthanide and Pt differed by up to a quarter, and small ones and their asymmetries by more.", "Any hyperfine field from the 4f moments of Tm is left out.", "The remaining notes are on the crystal's structure and ground state.", "Tm is calculated as trivalent, with its 4f electrons held in the core, so their moment and levels are left out. Its PAW file is pslibrary's, regenerated with an added f projector that was set by agreement with VASP.", "r²SCAN puts the magnetic metals Cr, Fe and Co too low in energy beside many of their compounds, so one that has been made can seem unstable, most of all where that element is among its competing phases.", "r²SCAN can give a metal moments that are too large, or that the real one lacks, and can choose the wrong order."], "caution": "Some of these results are doubtful; see the notes after them.", "values": {"sites": {"Tm1": {"Vzz_1e21_V_per_m2": null}, "Tm2": {"Vzz_1e21_V_per_m2": null}, "Co1": {"Vzz_1e21_V_per_m2": -2.19, "asymmetry": 0.07, "Vzz_axis": "at right angles to c", "isotope": "59Co", "quadrupole_coupling_size_MHz": 22.2, "highest_NQR_line_MHz": 4.75}, "Co2": {"Vzz_1e21_V_per_m2": -2.63, "asymmetry": 0.28, "Vzz_axis": "at right angles to c", "isotope": "59Co", "quadrupole_coupling_size_MHz": 26.7, "highest_NQR_line_MHz": 5.69}, "Co3": {"Vzz_1e21_V_per_m2": -1.38, "asymmetry": 0.03, "Vzz_axis": "at right angles to c", "isotope": "59Co", "quadrupole_coupling_size_MHz": 14.0, "highest_NQR_line_MHz": 3.0}, "Co4": {"Vzz_1e21_V_per_m2": -1.78, "asymmetry": 0.35, "Vzz_axis": "at right angles to c", "isotope": "59Co", "quadrupole_coupling_size_MHz": 18.1, "highest_NQR_line_MHz": 3.82}, "P1": {"Vzz_1e21_V_per_m2": 5.17, "asymmetry": 0.0}, "P2": {"Vzz_1e21_V_per_m2": -1.96, "asymmetry": 0.41}, "P3": {"Vzz_1e21_V_per_m2": -0.5, "asymmetry": 0.92}}}, "structure": {"cell": {"a": 8.896, "c": 3.563}, "sites": [["Tm", "1a", 0, 0, 0], ["Tm", "1d", "1/3", "2/3", 0.5], ["Co", "3j", 0.0998, 0.3935, 0], ["Co", "3j", 0.3936, 0.2145, 0], ["Co", "3k", 0.049, 0.7674, 0.5], ["Co", "3k", 0.5375, 0.1045, 0.5], ["P", "1e", "2/3", "1/3", 0], ["P", "3j", 0.0765, 0.6296, 0], ["P", "3k", 0.2618, 0.0413, 0.5]], "relaxed_in": "r²SCAN", "starting_structure": "a calculated one from the Materials Project"}, "ground_state": {"method": "r²SCAN", "program": "our DFT code", "energy_above_hull_meV_per_atom": 1, "magnetic_order_without_4f_moments": "ferromagnetic"}, "notes_on_the_results": {"notes": ["In 10²¹ V/m², Vzz comes out as −0.94 (asymmetry 0.00) at Tm1 and −3.42 (asymmetry 0.00) at Tm2. That isn't given as a value, since the 4f electrons are frozen as a round shell, which leaves out their own gradient.", "By Löwdin's projections, Co1's d orbitals hold 8.01 electrons, and dxy + dx²−y² − (dxz + dyz)/2 − dz² is −0.03, with z along the axis of Vzz; Co2's d orbitals hold 8.03 electrons, and dxy + dx²−y² − (dxz + dyz)/2 − dz² is −0.04, with z along the axis of Vzz; Co4's d orbitals hold 7.91 electrons, and dxy + dx²−y² − (dxz + dyz)/2 − dz² is −0.04, with z along the axis of Vzz. These counts move charge from anions to cations, so they compare only between sites with like neighbours, and to about 0.03 electron. A positive imbalance makes Vzz more positive, but uneven p orbitals, which aren't counted, often outweigh it.", "At P1, P2 and P3, a coarser mesh of k-points may change the gradient by up to a quarter, or by 0.04 × 10²¹ V/m² where it is small.", "Where the asymmetry is near 1, Vzz's sign and axis say little."]}, "run_times": {"this_property": ["Our DFT code, r²SCAN single point with electric field gradients, 2 runs (21 atoms, spin-polarised): 2.1 min (504 k-points) and 2.6 min (882 k-points) on 16 vCPUs (AMD EPYC).", "Our DFT code, r²SCAN single point (21 atoms, 504 k-points, spin-polarised): 2.1 min on 16 vCPUs (AMD EPYC).", "Together these used 1.8 vCPU-hours."]}}